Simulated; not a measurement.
{"what": "Decomposition of Al(CH3CH(CH2)CH3)2(N(CH3)2) in the gas", "formula": "AlC10H24N", "abbreviations": {"CH3CH(CH2)CH3": "isobutyl, bound by its CH2"}, "about": "The first step by which one uncharged molecule falls into two, in the gas, which competes with atomic layer deposition. Routes of several steps, chains of radicals, reactions between molecules and those on surfaces weren't searched, and any of them can be far faster. The molecule is a precursor, a co-reactant or a possible by-product of a cycle that deposits a conductor, and may never have been made. Formulas show which atoms are joined, and no multiple bonds.", "method": {"program": "The DFT code, in Gaussian basis sets, with all electrons and scalar relativity (X2C), but for the values that are marked as in plane waves.", "search": "The learned potential OrbMol-v2 searched each species' shapes, conformers and spins. It also ranked the breaking of every bond outside a ring, and the usual eliminations, in which an atom or group moves through a ring of up to six to another that then leaves. It sought the saddles of up to six with low products. DFT followed the loss of each ligand from a metal, and what the potential found likeliest of the rest. Retro-ene steps, those that break two bonds of a ring, and most within one alkyl group weren't searched.", "structures": "The lowest few forms of each low spin, and the saddles, were relaxed in PBE0-D3(BJ), which also gave the harmonic vibrations. That used x2c-TZVPPall on C and H, and the energies' basis on other atoms.", "energies": "Single points on those structures, each with a search for lower electronic states, in x2c-TZVPPall (quadruple zeta from K on) with added diffuse functions, and with no counterpoise correction. Open shells are unrestricted, and so is a singlet where that lowers it. Each species has the spin that is lowest in ωB97M-V, which is the main method, and a saddle has the molecule's. ωB97M(2) is a double hybrid, which can fail badly for a partly filled d shell.", "CCSD(T)": "On restricted Hartree–Fock orbitals, in x2c-TZVPPall, plus MP2's change on going to x2c-QZVPPall with added diffuse functions. Hf to Hg instead have cc-pwCVTZ-PP and cc-pwCVQZ-PP, with core potentials. The valence is correlated, with any shells just under it. It isn't extrapolated to a complete basis.", "plane_waves": "Four functionals that are used on metals' surfaces are shown for comparison, and enter no rate. They are PAW single points on the same structures and spins, with 10 Å or more between periodic images, and cutoffs centred on 510 or 570 eV. RPBE has no dispersion, and optB88-vdW is close kin to rev-vdW-DF2, so their agreement shows little.", "thermal_terms": "An ideal gas of rigid rotors with unscaled harmonic vibrations, in one conformer. The entropy of modes under about 100 cm⁻¹ is damped by Grimme's formula. All the methods share these terms, and the spin–orbit shift.", "charges_and_bond_orders": "Intrinsic charges come from the DFT code's own form of intrinsic atomic orbitals, and bond orders are Wiberg–Mayer indices in similar orbitals.", "rates": "A channel with a saddle has transition-state theory's rate, with no tunnelling. One without is a rough ceiling, as no path was calculated: the equilibrium constant, times the rate at which its products would rejoin at every collision of hard spheres 5 Å across. That ceiling and kT/h cap every channel. A barrier to rejoining, a change of spin or the need to line up can make the real rate lower by powers of ten. Each is then slowed to 100 Pa of N2 by Lindemann and Hinshelwood's formula, with strong collisions and harmonic states. They're forward rates alone, and an error of 10 kJ/mol changes one 8-fold at 300 °C. The shared entropies' error can be tenfold too, and isn't in the spread."}, "check_against_measurements": "A check on 9 measured activation energies (of β-hydride elimination from alkyls of B, Al and Ga, and of the decay of SiH4, Si2H6 and GeH4) missed its marks, as only 5 gave a saddle in PBE0. With ωB97M-V added for such saddles, 9 of the same cases give one, and ωB97M-V is off by a mean of 10 kJ/mol (6.3%), and most on Si2H6, whose saddle lies under its products. Its changes between like molecules are 83% off, and too few are clear for a verdict. On 36 measured main-group bond enthalpies (nearly all to H, halogens or alkyls, and none of them to Ga or In), ωB97M-V is off by a mean of 10 kJ/mol (3.1%), and passes the marks that were set beforehand. Against 5 measured rates of silanes' and aluminium alkyls' eliminations at high pressure, the rates were off by a mean factor of 18.1 in ωB97M-V, 19.8 in PBE0-D3(BJ) and 86.0 in r²SCAN-D4. As free-energy barriers, in ωB97M-V, 8 differences between them of over 0.2 eV (0.68 on average) were 29% off, and 100% had the right sign. So ωB97M-V missed our pass mark (tenfold, with differences under 50% off and 85% right in sign). No transition metal's rate was checked, nor the slowing at low pressure.", "searched": {"starts_of_the_molecule": 44, "channels_ranked_by_the_learned_potential": 21, "saddles_sought": 6, "saddles_that_it_found": 6}, "channels": [{"reaction": "Al(CH3CH(CH2)CH3)2(N(CH3)2) → AlH(CH3CH(CH2)CH3)(N(CH3)2) + CH3C(CH2)CH3", "how": "H moves from C to Al through a ring of 4 atoms, and the bond between that Al and C breaks", "products_less_the_molecule": {"enthalpy_at_298_K_kJ_per_mol": {"ωB97M-V": 105.2, "PBE0-D3(BJ)": 112.3, "r²SCAN-D4": 104.2, "ωB97M(2)": 103.4, "CCSD(T)": 101.1}, "agreement": "They agree on its sign, and span 11 kJ/mol, or 11% of ωB97M-V's.", "the_same_in_plane_waves": {"rev-vdW-DF2": 91.1, "r²SCAN+rVV10": 106.0, "optB88-vdW": 92.4, "RPBE": 54.3}, "PBE0-D3(BJ)_entropy_at_298_K_and_1_bar_J_per_mol_K": 184}, "saddle": {"notes": "It's the lowest of 40 tries with the learned potential, refined in PBE0-D3(BJ). Only the potential's own saddle, which lies close by, was followed downhill to both sides.", "over_the_molecule": {"enthalpy_at_298_K_kJ_per_mol": {"ωB97M-V": 134.5, "PBE0-D3(BJ)": 126.5, "r²SCAN-D4": 115.1, "ωB97M(2)": 139.7, "CCSD(T)": 140.8}, "agreement": "They agree on its sign, and span 26 kJ/mol, or 19% of ωB97M-V's.", "the_same_in_plane_waves": {"rev-vdW-DF2": 111.7, "r²SCAN+rVV10": 114.6, "optB88-vdW": 111.9, "RPBE": 120.6}, "PBE0-D3(BJ)_entropy_at_298_K_and_1_bar_J_per_mol_K": -3}, "in_PBE0-D3(BJ)": {"imaginary_wavenumber_cm⁻¹": 640, "breaking": [{"bond": "C–H", "length_Å": 1.715, "PBE0_order": 0.27}, {"bond": "Al–C", "length_Å": 2.1, "PBE0_order": 0.47}], "forming": [{"bond": "Al–H", "length_Å": 1.668, "PBE0_order": 0.54}], "atoms_Å": "Al 0.000 0.000 0.000; C -0.836 0.336 -1.759; H -0.067 0.705 -2.447; H -1.148 -0.637 -2.159; C -2.025 1.299 -1.747; H -2.461 1.328 -2.755; C -3.114 0.826 -0.795; H -3.992 1.475 -0.837; H -3.432 -0.193 -1.027; H -2.752 0.829 0.239; C -1.586 2.714 -1.397; H -2.427 3.410 -1.427; H -1.157 2.744 -0.391; H -0.825 3.075 -2.093; C 1.518 -1.425 -0.273; H 2.404 -1.002 0.185; H 1.584 -1.683 -1.324; C 0.631 -2.156 0.542; H -0.780 -1.222 0.827; C -0.166 -3.268 -0.072; H -1.035 -3.527 0.532; H 0.484 -4.146 -0.145; H -0.496 -3.013 -1.079; C 0.940 -2.282 2.004; H 1.715 -3.048 2.120; H 0.065 -2.580 2.579; H 1.327 -1.343 2.400; C 1.553 2.156 0.994; H 1.185 3.193 0.935; H 2.316 2.135 1.788; H 2.064 1.944 0.050; N 0.496 1.212 1.234; C -0.198 1.472 2.464; H 0.471 1.412 3.337; H -0.653 2.476 2.485; H -0.999 0.744 2.618"}}, "forward_rate_at_300_°C": {"log10_per_s_in_100_Pa_of_N2": {"ωB97M-V": 0.7, "PBE0-D3(BJ)": 1.4, "r²SCAN-D4": 2.4, "ωB97M(2)": 0.2, "CCSD(T)": 0.1}, "in_ωB97M-V": {"at_high_pressure": {"log10_per_s": 0.7, "Arrhenius_energy_kJ_per_mol": 140, "log10_of_the_prefactor_per_s": 13.4}, "log10_of_the_share_of_10_Pa_of_this_reactant_that_this_step_alone_would_split_at_equilibrium": 0.0}}}, {"reaction": "Al(CH3CH(CH2)CH3)2(N(CH3)2) → Al(CH3CH(CH2)CH2)(CH3CH(CH2)CH3) + HN(CH3)2", "how": "H moves from C to N through a ring of 6 atoms, and the bond between that N and Al breaks", "products_less_the_molecule": {"enthalpy_at_298_K_kJ_per_mol": {"ωB97M-V": 189.6, "PBE0-D3(BJ)": 186.6, "r²SCAN-D4": 192.0, "ωB97M(2)": 191.1, "CCSD(T)": 194.9}, "agreement": "They agree on its sign, and span 8 kJ/mol, or 4% of ωB97M-V's.", "the_same_in_plane_waves": {"rev-vdW-DF2": 183.9, "r²SCAN+rVV10": 193.2, "optB88-vdW": 192.1, "RPBE": 147.8}, "PBE0-D3(BJ)_entropy_at_298_K_and_1_bar_J_per_mol_K": 167}, "saddle": {"notes": "It's the lowest of 32 tries with the learned potential, refined in PBE0-D3(BJ). Only the potential's own saddle, which lies close by, was followed downhill to both sides. In ωB97M-V's enthalpy it lies below the separate products.", "over_the_molecule": {"enthalpy_at_298_K_kJ_per_mol": {"ωB97M-V": 165.7, "PBE0-D3(BJ)": 149.8, "r²SCAN-D4": 149.3, "ωB97M(2)": 169.0, "CCSD(T)": 169.0}, "agreement": "They agree on its sign, and span 20 kJ/mol, or 12% of ωB97M-V's.", "the_same_in_plane_waves": {"rev-vdW-DF2": 146.7, "r²SCAN+rVV10": 148.2, "optB88-vdW": 153.7, "RPBE": 154.4}, "PBE0-D3(BJ)_entropy_at_298_K_and_1_bar_J_per_mol_K": -18}, "in_PBE0-D3(BJ)": {"imaginary_wavenumber_cm⁻¹": 1448, "breaking": [{"bond": "C–H", "length_Å": 1.476, "PBE0_order": 0.35}, {"bond": "Al–N", "length_Å": 1.933, "PBE0_order": 0.5}], "forming": [{"bond": "N–H", "length_Å": 1.31, "PBE0_order": 0.42}], "atoms_Å": "Al 0.000 0.000 0.000; C -0.442 0.315 -1.885; H 0.285 0.627 -2.636; H -0.960 -0.562 -2.290; C -1.474 1.416 -1.523; H -0.971 2.387 -1.619; C -2.701 1.434 -2.417; H -3.399 2.224 -2.127; H -2.428 1.585 -3.464; H -3.232 0.480 -2.346; C -1.783 1.218 -0.025; H -2.343 2.036 0.435; H -2.417 0.326 0.110; H -0.507 1.633 0.590; C 0.139 -1.670 1.038; H -0.747 -2.279 0.820; H 0.079 -1.437 2.108; C 1.402 -2.493 0.763; H 1.396 -3.383 1.405; C 1.445 -2.972 -0.681; H 2.323 -3.595 -0.869; H 1.484 -2.125 -1.374; H 0.557 -3.557 -0.930; C 2.658 -1.701 1.099; H 2.745 -0.814 0.459; H 3.561 -2.297 0.950; H 2.647 -1.359 2.136; C 1.664 2.457 0.064; H 1.583 3.491 0.422; H 2.714 2.154 0.166; H 1.413 2.442 -0.997; N 0.785 1.575 0.800; C 1.040 1.584 2.224; H 2.012 1.138 2.469; H 1.028 2.605 2.623; H 0.271 1.010 2.746"}}, "forward_rate_at_300_°C": {"log10_per_s_in_100_Pa_of_N2": {"ωB97M-V": -2.8, "PBE0-D3(BJ)": -1.4, "r²SCAN-D4": -1.4, "ωB97M(2)": -3.1, "CCSD(T)": -3.1}, "in_ωB97M-V": {"at_high_pressure": {"log10_per_s": -2.8, "Arrhenius_energy_kJ_per_mol": 172, "log10_of_the_prefactor_per_s": 12.9}, "log10_of_the_share_of_10_Pa_of_this_reactant_that_this_step_alone_would_split_at_equilibrium": -2.1}}}, {"reaction": "Al(CH3CH(CH2)CH3)2(N(CH3)2) → Al(CH3CH(CH2)CH3)(N(CH3)2)(CH3) + CH3CHCH2", "how": "C moves from C to Al through a ring of 4 atoms, and the bond between that Al and C breaks", "products_less_the_molecule": {"enthalpy_at_298_K_kJ_per_mol": {"ωB97M-V": 79.0, "PBE0-D3(BJ)": 88.8, "r²SCAN-D4": 77.9, "ωB97M(2)": 80.8, "CCSD(T)": 77.1}, "agreement": "They agree on its sign, and span 12 kJ/mol, or 15% of ωB97M-V's.", "the_same_in_plane_waves": {"rev-vdW-DF2": 73.8, "r²SCAN+rVV10": 80.6, "optB88-vdW": 72.1, "RPBE": 34.7}, "PBE0-D3(BJ)_entropy_at_298_K_and_1_bar_J_per_mol_K": 194}, "saddle": {"notes": "It's the lowest of 40 tries with the learned potential, refined in PBE0-D3(BJ). Only the potential's own saddle, which lies close by, was followed downhill to both sides.", "over_the_molecule": {"enthalpy_at_298_K_kJ_per_mol": {"ωB97M-V": 177.2, "PBE0-D3(BJ)": 170.5, "r²SCAN-D4": 154.8, "ωB97M(2)": 184.4, "CCSD(T)": 182.5}, "agreement": "They agree on its sign, and span 30 kJ/mol, or 17% of ωB97M-V's.", "the_same_in_plane_waves": {"rev-vdW-DF2": 155.8, "r²SCAN+rVV10": 154.3, "optB88-vdW": 154.9, "RPBE": 159.5}, "PBE0-D3(BJ)_entropy_at_298_K_and_1_bar_J_per_mol_K": -7}, "in_PBE0-D3(BJ)": {"imaginary_wavenumber_cm⁻¹": 461, "breaking": [{"bond": "C–C", "length_Å": 2.141, "PBE0_order": 0.43}, {"bond": "Al–C", "length_Å": 2.036, "PBE0_order": 0.45}], "forming": [{"bond": "Al–C", "length_Å": 2.13, "PBE0_order": 0.39}], "atoms_Å": "Al 0.000 0.000 0.000; C -0.066 -0.192 -2.025; H 0.785 0.327 -2.453; H -0.179 -1.230 -2.322; C -1.267 0.562 -1.863; H -1.200 1.618 -2.096; C -2.581 -0.074 -2.188; H -3.437 0.509 -1.854; H -2.634 -0.177 -3.276; H -2.645 -1.076 -1.761; C -1.835 1.073 0.137; H -2.285 1.971 -0.274; H -2.612 0.368 0.424; H -1.303 1.406 1.047; C -0.349 -1.690 0.956; H -1.424 -1.766 1.160; H 0.124 -1.614 1.946; C 0.132 -2.973 0.276; H -0.358 -3.048 -0.704; C 1.634 -2.941 0.036; H 1.982 -3.848 -0.464; H 2.171 -2.859 0.986; H 1.925 -2.087 -0.583; C -0.252 -4.213 1.074; H 0.222 -4.192 2.060; H 0.063 -5.132 0.571; H -1.332 -4.264 1.227; C 1.329 2.522 0.171; H 1.600 3.202 0.993; H 2.084 2.670 -0.620; H 0.370 2.869 -0.226; N 1.241 1.161 0.618; C 2.473 0.709 1.208; H 3.325 0.744 0.509; H 2.751 1.326 2.076; H 2.381 -0.321 1.559"}}, "forward_rate_at_300_°C": {"log10_per_s_in_100_Pa_of_N2": {"ωB97M-V": -3.3, "PBE0-D3(BJ)": -2.7, "r²SCAN-D4": -1.3, "ωB97M(2)": -4.0, "CCSD(T)": -3.8}, "in_ωB97M-V": {"at_high_pressure": {"log10_per_s": -3.3, "Arrhenius_energy_kJ_per_mol": 184, "log10_of_the_prefactor_per_s": 13.4}, "log10_of_the_share_of_10_Pa_of_this_reactant_that_this_step_alone_would_split_at_equilibrium": 0.0}}}, {"reaction": "Al(CH3CH(CH2)CH3)2(N(CH3)2) → Al(CH3CH(CH2)CH3)(N(CH3)2) + CH3CH(CH2)CH3", "how": "a ligand leaves the metal", "products_less_the_molecule": {"enthalpy_at_298_K_kJ_per_mol": {"ωB97M-V": 345.5, "PBE0-D3(BJ)": 314.2, "r²SCAN-D4": 300.2, "ωB97M(2)": 337.4, "CCSD(T)": 331.5}, "agreement": "They agree on its sign, and span 45 kJ/mol, or 13% of ωB97M-V's.", "the_same_in_plane_waves": {"rev-vdW-DF2": 307.7, "r²SCAN+rVV10": 301.2, "optB88-vdW": 310.2, "RPBE": 262.9}, "PBE0-D3(BJ)_entropy_at_298_K_and_1_bar_J_per_mol_K": 201}, "ceiling_on_the_forward_rate_at_300_°C": {"log10_per_s_in_100_Pa_of_N2": {"ωB97M-V": -10.9, "PBE0-D3(BJ)": -8.1, "r²SCAN-D4": -6.8, "ωB97M(2)": -10.2, "CCSD(T)": -9.7}, "in_ωB97M-V": {"at_high_pressure": {"log10_per_s": -10.9, "Arrhenius_energy_kJ_per_mol": 348, "log10_of_the_prefactor_per_s": 20.8}, "log10_of_the_share_of_10_Pa_of_this_reactant_that_this_step_alone_would_split_at_equilibrium": -8.3}}}, {"reaction": "Al(CH3CH(CH2)CH3)2(N(CH3)2) → Al(CH3CH(CH2)CH3)(CH3CHCH2)(N(CH3)2) + CH3", "how": "a covalent bond breaks", "products_less_the_molecule": {"enthalpy_at_298_K_kJ_per_mol": {"ωB97M-V": 336.6, "PBE0-D3(BJ)": 320.2, "r²SCAN-D4": 294.6, "ωB97M(2)": 344.3, "CCSD(T)": 337.1}, "agreement": "They agree on its sign, and span 50 kJ/mol, or 15% of ωB97M-V's.", "the_same_in_plane_waves": {"rev-vdW-DF2": 315.2, "r²SCAN+rVV10": 295.7, "optB88-vdW": 310.1, "RPBE": 279.8}, "PBE0-D3(BJ)_entropy_at_298_K_and_1_bar_J_per_mol_K": 174}, "ceiling_on_the_forward_rate_at_300_°C": {"log10_per_s_in_100_Pa_of_N2": {"ωB97M-V": -11.4, "PBE0-D3(BJ)": -9.9, "r²SCAN-D4": -7.5, "ωB97M(2)": -12.1, "CCSD(T)": -11.4}, "in_ωB97M-V": {"at_high_pressure": {"log10_per_s": -11.4, "Arrhenius_energy_kJ_per_mol": 340, "log10_of_the_prefactor_per_s": 19.6}, "log10_of_the_share_of_10_Pa_of_this_reactant_that_this_step_alone_would_split_at_equilibrium": -8.7}}}, {"reaction": "Al(CH3CH(CH2)CH3)2(N(CH3)2) → Al(CH3CH(CH2)CH3)2 + N(CH3)2", "how": "a ligand leaves the metal", "products_less_the_molecule": {"enthalpy_at_298_K_kJ_per_mol": {"ωB97M-V": 406.6, "PBE0-D3(BJ)": 375.5, "r²SCAN-D4": 368.4, "ωB97M(2)": 404.6, "CCSD(T)": 402.3}, "agreement": "They agree on its sign, and span 38 kJ/mol, or 9% of ωB97M-V's.", "the_same_in_plane_waves": {"rev-vdW-DF2": 374.4, "r²SCAN+rVV10": 370.5, "optB88-vdW": 376.5, "RPBE": 328.3}, "PBE0-D3(BJ)_entropy_at_298_K_and_1_bar_J_per_mol_K": 193}, "ceiling_on_the_forward_rate_at_300_°C": {"log10_per_s_in_100_Pa_of_N2": {"ωB97M-V": -17.1, "PBE0-D3(BJ)": -14.3, "r²SCAN-D4": -13.6, "ωB97M(2)": -16.9, "CCSD(T)": -16.7}, "in_ωB97M-V": {"at_high_pressure": {"log10_per_s": -17.1, "Arrhenius_energy_kJ_per_mol": 405, "log10_of_the_prefactor_per_s": 19.8}, "log10_of_the_share_of_10_Pa_of_this_reactant_that_this_step_alone_would_split_at_equilibrium": -11.4}}}], "these_channels_together": {"conditions": "10 Pa of the vapour in 100 Pa of N2. In ωB97M-V at 300 °C the fastest is Al(CH3CH(CH2)CH3)2(N(CH3)2) → AlH(CH3CH(CH2)CH3)(N(CH3)2) + CH3C(CH2)CH3, which has the rate of its saddle. It's for single molecules, with no oligomer counted.", "fastest_of_them_at_300_°C": "the same in every method", "log10_of_the_forward_rate_per_s": {"100 °C": {"ωB97M-V": -6.1, "PBE0-D3(BJ)": -5.0, "r²SCAN-D4": -3.4, "ωB97M(2)": -6.8, "CCSD(T)": -7.0}, "200 °C": {"ωB97M-V": -2.0, "PBE0-D3(BJ)": -1.1, "r²SCAN-D4": 0.1, "ωB97M(2)": -2.6, "CCSD(T)": -2.7}, "300 °C": {"ωB97M-V": 0.7, "PBE0-D3(BJ)": 1.4, "r²SCAN-D4": 2.4, "ωB97M(2)": 0.2, "CCSD(T)": 0.1}, "400 °C": {"ωB97M-V": 2.6, "PBE0-D3(BJ)": 3.2, "r²SCAN-D4": 4.1, "ωB97M(2)": 2.2, "CCSD(T)": 2.1}}, "spread_across_methods_in_powers_of_ten": {"100 °C": 3.6, "200 °C": 2.8, "300 °C": 2.3, "400 °C": 2.0}, "°C_at_which_the_forward_rate_reaches_0.01_per_s": {"ωB97M-V": 200, "PBE0-D3(BJ)": 175, "r²SCAN-D4": 135, "ωB97M(2)": 220, "CCSD(T)": 220}, "°C_at_which_Al(CH3CH(CH2)CH3)2(N(CH3)2) → AlH(CH3CH(CH2)CH3)(N(CH3)2) + CH3C(CH2)CH3_alone_would_split_1%_of_10_Pa_of_its_reactant_at_equilibrium": {"ωB97M-V": 40, "PBE0-D3(BJ)": 60, "r²SCAN-D4": 35, "ωB97M(2)": 35, "CCSD(T)": 25}}, "species": [{"species": "Al(CH3CH(CH2)CH3)2(N(CH3)2)", "spin_in_ωB97M-V": "singlet", "in_PBE0-D3(BJ)": {"ligands": [{"ligand": "CH3CH(CH2)CH3", "count": 2, "distances_Å": {"Al–C": [1.973]}, "summed_bond_order": 0.82, "intrinsic_charge_e": -0.34}, {"ligand": "N(CH3)2", "count": 1, "distances_Å": {"Al–N": [1.783]}, "summed_bond_order": 0.94, "intrinsic_charge_e": -0.36}], "centre's_charge_e": {"intrinsic": 1.06, "Bader": 2.31}, "dipole_moment_D": 0.28, "highest_filled_level_eV": -6.12, "orbital_gap_eV": 5.82, "zero_point_energy_kJ_per_mol": 853.2, "entropy_at_298_K_J_per_mol_K": 553, "atoms_Å": "Al 0.000 0.000 0.000; C -1.088 0.082 -1.644; H -0.553 0.645 -2.418; H -1.184 -0.939 -2.034; C -2.488 0.678 -1.449; H -3.027 0.628 -2.404; C -3.291 -0.121 -0.433; H -4.306 0.267 -0.330; H -3.357 -1.174 -0.715; H -2.825 -0.076 0.559; C -2.418 2.141 -1.040; H -3.415 2.572 -0.926; H -1.896 2.256 -0.083; H -1.877 2.736 -1.780; C -0.064 -1.517 1.249; H -0.757 -1.265 2.063; H 0.911 -1.654 1.735; C -0.488 -2.839 0.605; H -1.451 -2.687 0.101; C 0.521 -3.274 -0.449; H 0.227 -4.210 -0.928; H 1.505 -3.424 0.004; H 0.632 -2.524 -1.238; C -0.681 -3.940 1.640; H 0.256 -4.134 2.169; H -1.006 -4.876 1.179; H -1.427 -3.652 2.384; C 1.226 2.546 -0.418; H 0.905 3.457 0.107; H 2.276 2.695 -0.707; H 0.637 2.467 -1.332; N 1.065 1.372 0.402; C 1.855 1.449 1.605; H 2.928 1.544 1.381; H 1.577 2.319 2.217; H 1.720 0.556 2.218"}}, {"species": "Al(CH3CH(CH2)CH3)(N(CH3)2)", "spin_in_ωB97M-V": "doublet", "in_PBE0-D3(BJ)": {"ligands": [{"ligand": "CH3CH(CH2)CH3", "count": 1, "distances_Å": {"Al–C": [1.995]}, "summed_bond_order": 0.86, "intrinsic_charge_e": -0.31}, {"ligand": "N(CH3)2", "count": 1, "distances_Å": {"Al–N": [1.789]}, "summed_bond_order": 0.98, "intrinsic_charge_e": -0.36}], "centre's_charge_e": {"intrinsic": 0.67, "Bader": 1.52}, "atoms_Å": "Al 0.000 0.000 0.000; C -1.061 0.147 -1.683; H -0.539 0.882 -2.311; H -0.952 -0.820 -2.193; C -2.535 0.514 -1.547; H -2.975 0.558 -2.553; C -3.299 -0.541 -0.761; H -4.363 -0.304 -0.702; H -3.196 -1.528 -1.216; H -2.917 -0.605 0.265; C -2.705 1.887 -0.915; H -3.757 2.176 -0.861; H -2.309 1.890 0.107; H -2.172 2.655 -1.480; C 2.659 -0.557 0.885; H 3.105 -1.561 0.901; H 3.486 0.164 0.819; H 2.157 -0.401 1.843; N 1.731 -0.404 -0.208; C 2.368 -0.607 -1.488; H 3.185 0.111 -1.651; H 2.802 -1.613 -1.568; H 1.654 -0.487 -2.305"}}, {"species": "CH3CH(CH2)CH3", "spin_in_ωB97M-V": "doublet", "in_PBE0-D3(BJ)": {"bond_lengths_Å": {"C–H": [1.08, 1.09, 1.1], "C–C": [1.48, 1.52]}, "atoms_Å": "C 0.000 0.000 0.000; H -0.539 0.512 0.787; H -0.554 -0.681 -0.634; C 1.479 0.079 -0.081; H 1.898 -0.704 0.575; C 1.981 -0.205 -1.493; H 1.623 0.559 -2.188; H 3.072 -0.210 -1.528; H 1.628 -1.175 -1.850; C 1.999 1.418 0.432; H 3.091 1.441 0.431; H 1.659 1.609 1.452; H 1.643 2.235 -0.199"}}, {"species": "Al(CH3CH(CH2)CH3)2", "spin_in_ωB97M-V": "doublet", "in_PBE0-D3(BJ)": {"ligands": [{"ligand": "CH3CH(CH2)CH3", "count": 2, "distances_Å": {"Al–C": [1.987]}, "summed_bond_order": 0.85, "intrinsic_charge_e": -0.34}], "centre's_charge_e": {"intrinsic": 0.68, "Bader": 1.47}, "atoms_Å": "Al 0.000 0.000 0.000; C -1.522 0.877 0.929; H -2.450 0.508 0.472; H -1.537 0.475 1.952; C -1.544 2.407 0.959; H -0.649 2.756 1.487; C -2.757 2.932 1.717; H -2.780 2.548 2.739; H -3.681 2.617 1.224; H -2.758 4.024 1.765; C -1.507 2.980 -0.450; H -2.370 2.636 -1.027; H -1.528 4.072 -0.442; H -0.604 2.674 -0.987; C 1.762 0.878 -0.270; H 1.786 1.211 -1.318; H 2.534 0.098 -0.211; C 2.132 2.033 0.662; H 1.390 2.830 0.537; C 2.097 1.590 2.118; H 2.362 2.405 2.794; H 2.807 0.774 2.287; H 1.104 1.233 2.408; C 3.496 2.616 0.315; H 3.748 3.461 0.961; H 4.276 1.858 0.433; H 3.524 2.961 -0.721"}}, {"species": "N(CH3)2", "spin_in_ωB97M-V": "doublet", "in_PBE0-D3(BJ)": {"bond_lengths_Å": {"C–H": [1.09, 1.1], "C–N": [1.43]}, "atoms_Å": "C 0.000 0.000 0.000; H 0.303 0.885 -0.580; H 0.842 -0.690 0.051; H -0.813 -0.475 -0.570; N -0.434 0.366 1.310; C -1.540 1.269 1.267; H -2.394 0.826 0.733; H -1.858 1.538 2.274; H -1.280 2.189 0.720"}}, {"species": "Al(CH3CH(CH2)CH3)(CH3CHCH2)(N(CH3)2)", "spin_in_ωB97M-V": "doublet", "in_PBE0-D3(BJ)": {"ligands": [{"ligand": "CH3CH(CH2)CH3", "count": 1, "distances_Å": {"Al–C": [1.969]}, "summed_bond_order": 0.83, "intrinsic_charge_e": -0.34}, {"ligand": "CH3CHCH2", "count": 1, "distances_Å": {"Al–C": [2.038, 2.174]}, "summed_bond_order": 0.96, "intrinsic_charge_e": -0.33}, {"ligand": "N(CH3)2", "count": 1, "distances_Å": {"Al–N": [1.79]}, "summed_bond_order": 0.88, "intrinsic_charge_e": -0.37}], "centre's_charge_e": {"intrinsic": 1.03, "Bader": 2.3}, "atoms_Å": "Al 0.000 0.000 0.000; C -0.027 -1.263 -1.510; H -0.028 -2.278 -1.096; H 0.925 -1.171 -2.046; C -1.185 -1.123 -2.505; H -1.062 -1.880 -3.291; C -2.527 -1.379 -1.836; H -3.346 -1.350 -2.559; H -2.547 -2.353 -1.342; H -2.732 -0.618 -1.074; C -1.179 0.240 -3.180; H -0.236 0.423 -3.701; H -1.307 1.040 -2.442; H -1.988 0.330 -3.908; C -1.196 -0.216 1.637; H -2.061 -0.847 1.451; H -1.425 0.742 2.093; C 0.043 -0.872 1.991; H 0.770 -0.300 2.562; C 0.148 -2.361 2.062; H 1.175 -2.711 1.949; H -0.221 -2.729 3.029; H -0.459 -2.842 1.291; C 0.955 2.527 0.950; H 0.544 3.502 0.648; H 0.398 2.199 1.831; H 1.995 2.701 1.264; N 0.873 1.559 -0.109; C 1.609 1.976 -1.273; H 2.673 2.138 -1.045; H 1.551 1.225 -2.063; H 1.222 2.919 -1.686"}}, {"species": "CH3", "spin_in_ωB97M-V": "doublet", "in_PBE0-D3(BJ)": {"bond_lengths_Å": {"C–H": [1.08]}, "atoms_Å": "C 0.000 0.000 0.000; H 0.208 0.568 0.894; H -0.318 -1.029 0.076; H 0.110 0.460 -0.970"}}, {"species": "AlH(CH3CH(CH2)CH3)(N(CH3)2)", "spin_in_ωB97M-V": "singlet", "in_PBE0-D3(BJ)": {"ligands": [{"ligand": "CH3CH(CH2)CH3", "count": 1, "distances_Å": {"Al–C": [1.96]}, "summed_bond_order": 0.83, "intrinsic_charge_e": -0.35}, {"ligand": "N(CH3)2", "count": 1, "distances_Å": {"Al–N": [1.776]}, "summed_bond_order": 0.96, "intrinsic_charge_e": -0.36}, {"ligand": "H", "count": 1, "distances_Å": {"Al–H": [1.589]}, "summed_bond_order": 0.91, "intrinsic_charge_e": -0.23}], "centre's_charge_e": {"intrinsic": 0.94, "Bader": 2.29}, "atoms_Å": "Al 0.000 0.000 0.000; C 0.348 -0.827 -1.743; H 1.215 -1.494 -1.658; H 0.641 -0.061 -2.472; C -0.853 -1.606 -2.289; H -1.126 -2.378 -1.558; C -0.524 -2.307 -3.600; H -1.373 -2.885 -3.973; H 0.322 -2.986 -3.482; H -0.256 -1.574 -4.367; C -2.056 -0.689 -2.461; H -1.824 0.123 -3.156; H -2.360 -0.236 -1.510; H -2.923 -1.227 -2.852; C 0.552 2.171 1.741; H -0.134 1.583 2.354; H 0.122 3.175 1.624; H 1.491 2.284 2.299; N 0.766 1.534 0.464; C 1.667 2.286 -0.373; H 1.813 1.790 -1.334; H 2.654 2.401 0.096; H 1.285 3.297 -0.572; H -0.955 -0.647 1.093"}}, {"species": "CH3C(CH2)CH3", "spin_in_ωB97M-V": "singlet", "in_PBE0-D3(BJ)": {"bond_lengths_Å": {"C–H": [1.08, 1.09], "C–C": [1.33, 1.5]}, "atoms_Å": "C 0.000 0.000 0.000; H -0.482 0.463 -0.853; H 0.556 0.648 0.667; C -0.087 -1.308 0.218; C 0.572 -1.965 1.389; H 1.279 -2.731 1.056; H -0.168 -2.475 2.014; H 1.108 -1.246 2.008; C -0.849 -2.218 -0.691; H -1.301 -1.676 -1.521; H -1.642 -2.738 -0.144; H -0.194 -2.993 -1.101"}}, {"species": "Al(CH3CH(CH2)CH2)(CH3CH(CH2)CH3)", "spin_in_ωB97M-V": "singlet", "in_PBE0-D3(BJ)": {"ligands": [{"ligand": "CH3CH(CH2)CH2", "count": 1, "distances_Å": {"Al–C": [1.96, 1.961]}, "summed_bond_order": 1.62, "intrinsic_charge_e": -0.72}, {"ligand": "CH3CH(CH2)CH3", "count": 1, "distances_Å": {"Al–C": [1.965]}, "summed_bond_order": 0.82, "intrinsic_charge_e": -0.33}], "centre's_charge_e": {"intrinsic": 1.05, "Bader": 2.25}, "atoms_Å": "Al 0.000 0.000 0.000; C -0.239 1.864 0.559; H -1.213 1.993 1.042; H -0.037 2.759 -0.030; C 0.854 1.518 1.611; H 0.717 2.077 2.544; C 0.723 -0.016 1.823; H 1.632 -0.508 2.169; H -0.075 -0.241 2.540; C 2.226 1.837 1.044; H 2.331 2.900 0.817; H 2.397 1.292 0.103; H 3.023 1.544 1.730; C -0.277 -1.144 -1.574; H -1.361 -1.253 -1.715; H 0.068 -0.580 -2.450; C 0.393 -2.519 -1.529; H 0.183 -3.045 -2.469; C 1.904 -2.382 -1.406; H 2.172 -1.895 -0.462; H 2.317 -1.784 -2.222; H 2.398 -3.356 -1.420; C -0.165 -3.364 -0.393; H 0.284 -4.360 -0.379; H -1.247 -3.485 -0.483; H 0.042 -2.896 0.575"}}, {"species": "HN(CH3)2", "spin_in_ωB97M-V": "singlet", "in_PBE0-D3(BJ)": {"bond_lengths_Å": {"C–H": [1.09, 1.1], "C–N": [1.45], "N–H": [1.01]}, "atoms_Å": "C 0.000 0.000 0.000; H -0.868 -0.658 0.091; H -0.229 0.743 -0.765; H 0.844 -0.614 -0.354; N 0.241 0.653 1.266; H 0.952 1.363 1.157; C 0.626 -0.271 2.308; H 1.496 -0.897 2.051; H -0.209 -0.944 2.522; H 0.853 0.274 3.225"}}, {"species": "Al(CH3CH(CH2)CH3)(N(CH3)2)(CH3)", "spin_in_ωB97M-V": "singlet", "in_PBE0-D3(BJ)": {"ligands": [{"ligand": "CH3CH(CH2)CH3", "count": 1, "distances_Å": {"Al–C": [1.972]}, "summed_bond_order": 0.82, "intrinsic_charge_e": -0.35}, {"ligand": "CH3", "count": 1, "distances_Å": {"Al–C": [1.957]}, "summed_bond_order": 0.83, "intrinsic_charge_e": -0.38}, {"ligand": "N(CH3)2", "count": 1, "distances_Å": {"Al–N": [1.783]}, "summed_bond_order": 0.93, "intrinsic_charge_e": -0.37}], "centre's_charge_e": {"intrinsic": 1.09, "Bader": 2.32}, "atoms_Å": "Al 0.000 0.000 0.000; C -1.121 -1.555 0.460; H -1.453 -1.421 1.497; H -2.034 -1.556 -0.147; C -0.419 -2.913 0.331; H -1.097 -3.697 0.693; C 0.838 -2.969 1.186; H 0.624 -2.732 2.230; H 1.586 -2.247 0.834; H 1.304 -3.957 1.150; C -0.090 -3.229 -1.120; H 0.594 -2.481 -1.538; H 0.390 -4.206 -1.217; H -0.988 -3.232 -1.741; C 1.181 0.904 1.272; H 2.223 0.878 0.940; H 0.918 1.959 1.400; H 1.142 0.435 2.258; C -0.863 0.125 -2.725; H -1.462 -0.717 -2.377; H -1.550 0.882 -3.128; H -0.247 -0.229 -3.564; N -0.055 0.657 -1.656; C 0.731 1.785 -2.090; H 0.097 2.604 -2.459; H 1.414 1.514 -2.908; H 1.335 2.176 -1.270"}}, {"species": "CH3CHCH2", "spin_in_ωB97M-V": "singlet", "in_PBE0-D3(BJ)": {"bond_lengths_Å": {"C–H": [1.08, 1.09], "C–C": [1.32, 1.49]}, "atoms_Å": "C 0.000 0.000 0.000; H 0.525 0.502 0.806; H -0.525 0.626 -0.711; C 0.003 -1.321 -0.107; H -0.538 -1.779 -0.932; C 0.697 -2.253 0.824; H 1.432 -2.864 0.292; H 1.212 -1.713 1.619; H -0.012 -2.948 1.284"}}], "relaxed_again_in_plane_waves": {"method": "From the same search, relaxed in rev-vdW-DF2 with the spin held, and with vibrations by finite differences. Its entropy is harmonic, at 1 bar, with softer modes raised to 50 cm⁻¹.", "species": [{"species": "Al(CH3CH(CH2)CH3)2(N(CH3)2)", "in_rev-vdW-DF2": {"spin": "singlet", "entropy_at_298_K_J_per_mol_K": 574, "wavenumbers_cm⁻¹_(imaginary_as_negative)": "27 28 52 59 70 84 109 132 170 188 225 236 238 244 250 262 269 299 309 346 363 366 382 409 466 540 629 637 671 696 787 804 897 898 931 937 940 942 982 992 999 1008 1049 1053 1080 1129 1146 1156 1157 1161 1165 1186 1188 1261 1293 1306 1307 1319 1347 1351 1366 1368 1389 1393 1400 1421 1424 1430 1431 1434 1440 1440 1446 1450 1453 1454 1457 1471 2858 2864 2875 2882 2887 2892 2893 2908 2909 2916 2918 2926 2928 2945 2975 2976 2981 2987 2997 3000 3001 3002 3004 3009"}}]}, "run_times": ["search over shapes, conformers and spins, with the learned potential OrbMol-v2, 5 runs (26 to 36 atoms): 134 to 203 s each on 16 vCPUs (AMD EPYC, Intel Xeon).", "rev-vdW-DF2 relaxations and vibrations in plane waves, in the DFT code (36 atoms): 2,155 s on 16 vCPUs (AMD EPYC).", "single points in four functionals in plane waves, in the DFT code, 11 runs (23 to 36 atoms): 97 to 237 s each on 16 vCPUs (AMD EPYC).", "PBE0-D3(BJ) relaxations and vibrations, in the DFT code, 2 runs (32 to 36 atoms): 182 to 524 s each on 16 vCPUs (AMD EPYC).", "single points in four functionals, with PBE0's charges and bond orders, in the DFT code, 5 runs (32 to 36 atoms): 109 to 199 s each on 16 vCPUs (AMD EPYC).", "survey of the ways to fall apart, with the learned potential OrbMol-v2 (36 atoms): 82 s on 16 vCPUs (AMD EPYC).", "CCSD(T) in a triple-zeta basis, and MP2 in a quadruple-zeta one, in the DFT code, 2 runs (36 atoms): 67 to 74 s each on one H200.", "search over shapes, conformers and spins, with the learned potential OrbMol-v2, 8 runs (4 to 24 atoms): 13 to 179 s each on 4 vCPUs (AMD EPYC, Intel Xeon).", "PBE0-D3(BJ) relaxations and vibrations, in the DFT code, 5 runs (23 to 27 atoms): 302 to 463 s each on 8 vCPUs (AMD EPYC).", "single points in four functionals, with PBE0's charges and bond orders, in the DFT code, 5 runs (23 to 27 atoms): 101 to 200 s each on 8 vCPUs (AMD EPYC).", "CCSD(T) in a triple-zeta basis, and MP2 in a quadruple-zeta one, in the DFT code, 4 runs (23 to 27 atoms): 387 to 1,496 s each on 32 vCPUs (AMD EPYC).", "single points in four functionals in plane waves, in the DFT code, in which at least one calculation stopped for want of memory, 5 runs (23 to 27 atoms): 96 to 144 s each on 8 vCPUs (AMD EPYC).", "PBE0-D3(BJ) relaxations and vibrations, in the DFT code, 6 runs (4 to 13 atoms): 8 to 33 s each on 4 vCPUs (AMD EPYC).", "single points in four functionals, with PBE0's charges and bond orders, in the DFT code, 6 runs (4 to 13 atoms): 8 to 28 s each on 4 vCPUs (AMD EPYC).", "CCSD(T) in a triple-zeta basis, and MP2 in a quadruple-zeta one, in the DFT code, 5 runs (9 to 13 atoms): 7 to 86 s each on 8 vCPUs (AMD EPYC).", "single points in four functionals in plane waves, in the DFT code, 6 runs (4 to 13 atoms): 61 to 79 s each on 8 vCPUs (AMD EPYC).", "CCSD(T) in a triple-zeta basis, and MP2 in a quadruple-zeta one, in the DFT code, 4 runs (27 to 36 atoms): 54 to 113 s each on one H100.", "CCSD(T) in a triple-zeta basis, and MP2 in a quadruple-zeta one, in the DFT code (4 atoms): 4 s on 4 vCPUs (AMD EPYC).", "search for a saddle point, with the learned potential OrbMol-v2, 6 runs (36 atoms): 685 to 1,653 s each on 16 vCPUs (AMD EPYC, Intel Xeon).", "PBE0-D3(BJ) saddle search and vibrations, in the DFT code, 3 runs (36 atoms): 155 to 196 s each on 16 vCPUs (AMD EPYC)."]}